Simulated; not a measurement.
{"formula": "RuPt6Zn", "space_group": "P4/mmm", "property": "magnetocrystalline anisotropy and orbital moments", "method": {"name": "r²SCAN with spin–orbit coupling, in the projected form, by second variation, summed by tetrahedra", "program": "dft", "known_error": "On 20 ferromagnetic metals in our tests, given their measured structures and orders, it had the measured easy direction for 16 and the anisotropy constant within a factor of two for 10, but another order can reverse its sign. r²SCAN has no unique form for spins that can tilt. On 60 random magnets with small cells, in the DFT code but with smearing, older PAW data and coarser k-meshes, the spin–orbit part in its multicollinear form, which we trust less, differed from the projected form's by a median of 21%, and had the other sign for 6. In the projected form, second variation came within 10% of self-consistent runs for 56 of the 58 of those that had both."}, "notes": ["With so heavy an element, second variation can be a third off a self-consistent result.", "The anisotropy is for 0 K, and includes the dipolar energy. We haven't tested the orbital moments against measurements.", "An element's sites are numbered as they come in the structure.", "The remaining notes are on the crystal's structure and ground state.", "The magnetic orders were compared without spin–orbit coupling, which is strong on Ru, and can change which is lowest.", "r²SCAN can give a metal moments that are too large, or that the real one lacks, and can choose the wrong order."], "structure": {"cell": {"a": 3.916, "c": 7.811}, "sites": [["Ru", "1a", 0, 0, 0], ["Pt", "1c", 0.5, 0.5, 0], ["Pt", "1d", 0.5, 0.5, 0.5], ["Pt", "4i", 0, 0.5, 0.2509], ["Zn", "1b", 0, 0, 0.5]], "relaxed_in": "r²SCAN", "starting_structure": "a calculated one from the Alexandria database"}, "values": {"anisotropy_constant_MJ_per_m3": -4.1, "anisotropy_energy_meV_per_magnetic_atom": -3.1, "easy_plane_at_right_angles_to": "c", "direction_is_clear_of_the_k_point_error": true, "field_that_turns_it_out_of_the_plane_T": 29, "spin_magnetisation_T": 0.35, "orbital_moments_μB": {"spins along c": {"Ru": 0.059, "Pt1": 0.067, "Pt2": 0.029, "Pt3": 0.043}, "spins along a": {"Ru": 0.05, "Pt1": 0.044, "Pt2": 0.039, "Pt3": 0.049}}}, "ground_state": {"method": "r²SCAN", "program": "dft", "energy_above_hull_meV_per_atom": 29, "magnetic_order": "ferromagnetic"}, "notes_on_the_results": {"notes": ["Spin–orbit coupling is added to the collinear state by second variation. In r²SCAN the spin moments within atomic spheres are Ru 1.98, Pt1 0.31, Pt2 0.22, Pt3 0.30 μB. The magnetic atoms are taken to be those of Ru.", "The spins lie in the plane at right angles to c. Along c they cost 3.06 meV per magnetic atom more, so K = −4.10 MJ/m³, to within about 0.19 from the k-points and how they are summed.", "In meV per magnetic atom, the energy along a less that along c is made of −2.76 from spin–orbit coupling in second variation with smearing, −0.29 from removing the smearing and −0.01 from the dipolar fields between the atoms (without a sample's shape). Half the change in each element's spin–orbit energy is Ru +1.32, Pt −3.65, Zn +0.00. That splits what two elements cause together equally between them, and would add up to the first part if second order were exact.", "Orbital moments are means over a site's atoms, projected on orthogonalised (Löwdin) atomic orbitals, in second variation, and positive where parallel to the atom's spin.", "As a magnet it has no easy axis, and so no magnetic hardness.", "The dipolar part is summed over the spin density of the run without spin–orbit coupling. It leaves out each atom's field on itself, taking an atom to be all the points that lie nearest to it.", "In its projected form, r²SCAN sees the spin density only along the direction that is being tested, so a tilt of the spins away from that direction has no exchange field.", "The finest k-mesh has 11,664 points. The directions' energies are summed on it by tetrahedra, which have no smearing but converge more slowly with the k-mesh. The density, the spin and orbital moments and the elements' shares have a Gaussian smearing of 0.1 eV. The PAW data and the cutoff, of 627 eV, are the defaults of the DFT code."]}, "run_times": {"this_property": ["r²SCAN single point (8 atoms, 432 k-points, spin-polarised): 24 s on 4 vCPUs (Intel Xeon).", "NumPy and SciPy, dipolar sum over the spin density: 4 s on 4 vCPUs (Intel Xeon).", "r²SCAN single point with force-theorem magnetic anisotropy, continued from the converged state, 2 runs (8 atoms, 432 k-points, spin-polarised): 3.5 min (3,456-point k-mesh for the non-self-consistent bands) and 7.9 min (11,664-point k-mesh for the non-self-consistent bands) on 4 vCPUs (Intel Xeon).", "Together these used 48 vCPU-minutes."]}}